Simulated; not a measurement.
{"formula": "Mg2SnN", "space_group": "R-3m", "property": "electric field gradients and quadrupole couplings", "method": {"name": "r²SCAN", "program": "dft", "known_error": "In our tests on 74 crystals, 83 quadrupole couplings of various elements lay typically 10% from the measured ones, and within 25% four times in five, though small ones can be far off."}, "notes": ["The gradients are for atoms at rest. Vzz is the tensor's principal value of largest size. A coupling is the size of eQVzz/h, for the isotope's tabulated quadrupole moment Q (Stone, IAEA, INDC(NDS)-0833, 2021).", "Spin–orbit coupling is left out, which can move the gradients at and beside Sn. In our tests it moved some heavy elements' by next to nothing, and Bi's in Bi₂Se₃ by over half."], "caution": "Some of these results are doubtful; see the notes after them.", "structure": {"cell": {"a": 3.229, "c": 22.382}, "sites": [["Mg", "6c", 0, 0, 0.2121], ["Sn", "3a", 0, 0, 0], ["N", "3b", 0, 0, 0.5]], "relaxed_in": "r²SCAN", "starting_structure": "a calculated one from the Alexandria database"}, "values": {"sites": {"Mg": {"Vzz_1e21_V_per_m2": 1.55, "asymmetry": 0.0, "isotope": "25Mg", "quadrupole_coupling_size_MHz": 7.45, "highest_NQR_line_MHz": 2.23}, "Sn": {"Vzz_1e21_V_per_m2": -24.3, "asymmetry": 0.0}, "N": {"Vzz_1e21_V_per_m2": 2.43, "asymmetry": 0.0, "Vzz_axis": "along c", "isotope": "14N", "quadrupole_coupling_size_MHz": 1.2, "highest_NQR_line_MHz": 0.901}}}, "ground_state": {"method": "r²SCAN", "program": "dft", "energy_above_hull_meV_per_atom": 57, "magnetic_order": "none"}, "notes_on_the_results": {"notes": ["By Löwdin's projections, N's p orbital along the axis of Vzz holds 1.65 electrons, and the two across it 1.72 each on average. These counts move charge from anions to cations, so they compare only between sites with like neighbours, and to about 0.03 electron. In our tests an imbalance of under 0.2 electron followed the gradient poorly.", "At Mg and Sn, a coarser mesh of k-points may change the gradient by up to a quarter, or by 0.04 × 10²¹ V/m² where it is small."]}, "run_times": {"this_property": ["r²SCAN single point with electric field gradients (4 atoms, 17,150 k-points): 18 s on 16 vCPUs (Intel Xeon).", "r²SCAN single point with electric field gradients (4 atoms, 6,250 k-points): 27 s on 4 vCPUs (Intel Xeon).", "r²SCAN single point (4 atoms, 3,267 k-points): 15 s on 4 vCPUs (AMD EPYC).", "Together these used 7.6 vCPU-minutes."]}}